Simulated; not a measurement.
{"material": "amorphous SiO₂/largely crystalline HfO₂ with an oxide layer of 75% Zr and 25% Hg", "family": "dipole layers between amorphous silica and largely crystalline hafnia", "design": {"dopant": "Zr", "codopant": "Hg", "share": 25}, "added_cations_1e14_per_cm2": {"Hg": 1.81, "Zr": 5.44}, "method": "Learned potentials made this structure. NEP89 quenched the two films, and PET-MAD relaxed them, and then, with every mass set to 25 u, melted the middle of the stack at 5000 K, held it at 3200 K for 4.5 ps, cooled it to 1400 K in 9 ps and then to 100 K, and relaxed it. r²SCAN at 500 eV (PAW, Γ point, dipole correction) then relaxed it for up to 12 steps, towards 0.12 eV/Å. Atoms tagged 0 stayed where the potentials put them, and those tagged 2 moved as one body. The undoped stacks' and crystalline oxides' values were calculated beforehand in the DFT code, with the same PAW files. A threshold shift is the vacuum step of a blank, which is the same stack with a layer of HfO₂, less this stack's.", "check_against_measurements": "This method missed its check: for six elements, differences between mean shifts were 0.32 V off, where 0.25 was allowed and predicting no change gives 0.44. That supports a large change's direction, and not its size. The other quantities are unchecked. No measured shift was compared for Hg. No measured shift was compared for Zr.", "limits": "There is no silicon channel, gate metal or fixed charge, and the layer was put at the interface by hand. The potentials have no explicit long-range electrostatics. PET-MAD's energies favour large dipoles more than r²SCAN's do, so it probably exaggerates differences between layers. The slab's free faces can set its gap. The melt's height is fixed by an assumed volume for each oxide, which the added thickness mostly repeats.", "note": "This is one small glass. Its step scatters from glass to glass by 0.6 to 1.2 V, depending on the layer, so only the mean of many is a prediction. A state's shares are as the DFT code divides it among the atoms, and another division would give other shares.", "zero_of_the_shifts": "The blank only adds HfO₂ to HfO₂, which should shift nothing, yet its vacuum step lies 0.26 ± 0.05 V from that of the stack with no layer, for an unknown cause. So the zero of these shifts is unsure by about that much, and those from the blank were mostly more negative than the measured ones.", "threshold_shift_of_all_cells_V": {"mean": -0.465, "standard_error": 0.078, "cells": 104, "mean_from_the_stack_with_no_layer": -0.166}, "r2SCAN": {"vacuum_step_hafnia_less_silica_eV": -0.816, "slab_gap_eV": 2.01, "highest_filled_state_shares": {"O": 0.95, "Si": 0.0, "Hf": 0.05, "Zr": 0.01, "Hg": 0.0}, "lowest_empty_state_shares": {"O": 0.47, "Si": 0.04, "Hf": 0.0, "Zr": 0.02, "Hg": 0.47}, "threshold_shift_V": -0.755, "largest_force_left_eV_per_angstrom": 0.278, "dopants": {"Hg": {"effective_coordination_number": 2.84, "oxygen_bond_angstrom": 2.169, "share_of_its_oxygens_on_Si": 0.86, "share_of_its_oxygens_on_Hf": 0.14}, "Zr": {"effective_coordination_number": 5.29, "oxygen_bond_angstrom": 2.082, "share_of_its_oxygens_on_Si": 0.41, "share_of_its_oxygens_on_Hf": 0.63}}, "Si_O_Si_bridges": 40, "oxygens_on_one_Si": 16, "O_O_bonds": 0}, "structure_from_the_learned_potentials": {"cell_angstrom": [10.5, 10.5, 29.0], "elements": "O Si Si O O Si Si O O Si O O O O O O Si Si O O O O O Si O O O O O Si O O Si Si Si O O O O O Si O Si O O Si O Si O O O O O O Si Si Si O Si O Si O O O O O Si Si Si O O O O O O O Hf O O Hf Hf O Hf O Hf O O Hf O O O Hf O O Hf O Hf O O Hf O O O O Hf O O O Hf Hf O O O Hf O Hf O Hf O O O Hf O Hf O Hf O O O Hf O O Hf O O Hf O Hf O O O Hf O O Zr Zr O O Zr O O Zr O O Zr O Hg O O O Hg Zr O O O O", "tags": "0111011010010010000011001111000001011000110100110100011000110100110110001221211212112121121222211112112222122112222121112112211212111221221121221111111111111111111111", "positions_angstrom": [[3.617, 1.126, 7.286], [5.082, 2.364, 12.995], [7.338, 2.095, 14.678], [8.212, 1.182, 10.265], [2.63, 7.328, 5.459], [7.91, 7.829, 11.854], [1.423, 1.454, 10.753], [6.095, 4.151, 5.696], [7.842, 0.585, 14.387], [1.507, 3.139, 6.082], [9.418, 0.23, 5.913], [1.834, 0.192, 11.747], [2.141, 4.634, 5.843], [0.182, 6.115, 5.905], [6.189, 2.889, 10.022], [10.441, 2.784, 5.75], [6.279, 2.517, 5.887], [1.749, 6.162, 6.235], [7.219, 9.412, 6.765], [8.988, 1.961, 7.836], [1.02, 2.703, 11.69], [3.855, 6.566, 12.046], [2.459, 2.173, 5.185], [8.832, 9.543, 6.866], [1.215, 4.605, 18.184], [6.129, 1.484, 12.073], [1.417, 7.893, 9.834], [6.219, 5.398, 15.094], [9.32, 8.074, 6.47], [2.61, 7.685, 8.555], [4.846, 8.746, 6.226], [6.202, 2.205, 7.486], [6.778, 5.261, 6.687], [7.945, 9.466, 14.535], [9.443, 6.507, 6.841], [0.234, 1.035, 9.757], [2.578, 5.902, 16.482], [1.699, 2.822, 7.677], [9.465, 6.393, 8.473], [7.808, 2.2, 5.435], [5.65, 9.194, 10.092], [7.05, 6.548, 12.371], [3.26, 8.761, 6.003], [0.602, 5.486, 10.494], [5.09, 1.649, 5.17], [9.194, 1.832, 6.211], [2.731, 1.793, 9.825], [2.619, 0.44, 13.205], [9.324, 9.931, 8.364], [9.238, 7.443, 10.905], [3.969, 6.852, 8.869], [2.619, 8.9, 7.48], [6.53, 4.688, 8.187], [4.161, 9.013, 10.654], [1.428, 4.754, 16.502], [3.077, 2.262, 8.313], [6.088, 8.315, 7.132], [6.265, 6.781, 6.642], [10.337, 6.752, 9.879], [1.548, 0.572, 14.408], [3.602, 1.123, 5.655], [9.689, 0.221, 17.969], [8.343, 5.433, 6.342], [1.749, 6.509, 7.843], [3.604, 1.698, 13.004], [7.39, 2.697, 16.222], [5.746, 3.326, 8.564], [9.291, 0.913, 9.062], [6.615, 1.416, 10.541], [5.972, 8.356, 8.765], [3.092, 10.142, 5.152], [4.138, 3.494, 8.413], [9.599, 9.46, 20.13], [0.381, 7.838, 21.824], [0.43, 9.589, 23.779], [4.108, 1.227, 18.51], [1.796, 9.587, 22.304], [1.617, 0.624, 17.852], [8.929, 4.102, 17.948], [7.044, 2.58, 22.322], [0.284, 7.71, 19.765], [5.633, 0.835, 21.834], [5.696, 0.763, 19.653], [9.667, 7.956, 18.01], [9.636, 4.331, 23.414], [1.688, 9.681, 20.152], [8.488, 9.585, 23.844], [5.672, 4.574, 19.663], [9.569, 6.108, 19.88], [8.156, 4.33, 22.036], [9.238, 9.318, 15.544], [7.044, 6.081, 22.322], [3.231, 9.585, 23.838], [8.49, 6.084, 23.844], [1.795, 2.586, 22.301], [6.896, 9.533, 20.214], [5.604, 7.749, 19.651], [3.876, 4.092, 18.686], [6.281, 5.207, 17.767], [7.048, 9.582, 22.318], [4.479, 9.489, 19.644], [6.836, 8.1, 18.031], [5.674, 2.58, 23.795], [5.629, 4.33, 21.836], [1.794, 6.087, 22.304], [2.91, 7.838, 22.02], [8.197, 3.185, 13.821], [8.159, 7.832, 22.031], [9.634, 7.833, 23.414], [7.65, 4.767, 16.483], [8.109, 6.696, 16.089], [5.63, 7.826, 21.835], [8.489, 2.58, 23.848], [9.636, 0.834, 23.413], [5.675, 6.079, 23.795], [9.986, 7.402, 16.179], [0.379, 4.336, 21.823], [0.333, 0.65, 19.71], [5.742, 2.175, 14.452], [4.505, 7.146, 14.718], [0.432, 2.586, 23.78], [8.697, 2.052, 17.721], [9.579, 2.345, 19.594], [4.378, 4.334, 23.416], [5.674, 9.583, 23.785], [3.034, 9.537, 18.258], [1.873, 7.841, 18.443], [2.913, 0.835, 22.018], [1.597, 6.035, 20.212], [4.378, 7.834, 23.416], [1.667, 7.693, 13.397], [4.344, 6.163, 20.028], [8.24, 9.401, 18.639], [2.909, 4.339, 22.02], [0.43, 6.084, 23.781], [2.937, 6.079, 18.582], [0.384, 0.84, 21.822], [4.379, 0.833, 23.415], [9.889, 1.866, 16.12], [0.096, 5.439, 15.871], [8.161, 0.833, 22.028], [10.342, 4.374, 19.686], [3.232, 2.586, 23.831], [3.232, 6.088, 23.836], [2.698, 8.147, 11.776], [2.651, 2.587, 18.208], [5.005, 3.94, 12.662], [1.626, 2.454, 19.992], [5.392, 5.824, 13.244], [8.403, 8.704, 13.158], [5.82, 0.281, 9.739], [0.451, 0.231, 16.065], [7.184, 0.683, 18.249], [6.401, 2.663, 20.061], [5.943, 7.25, 16.26], [6.874, 8.817, 11.096], [9.848, 2.892, 12.751], [2.008, 3.247, 16.319], [3.515, 9.544, 16.363], [4.414, 7.452, 17.846], [2.756, 5.338, 10.068], [2.827, 8.232, 14.976], [6.84, 6.122, 20.241], [1.061, 8.641, 15.995], [3.424, 9.527, 13.358], [6.641, 8.82, 15.213]]}, "structure_after_r2SCAN": {"cell_angstrom": [10.5, 10.5, 29.0], "elements": "O Si Si O O Si Si O O Si O O O O O O Si Si O O O O O Si O O O O O Si O O Si Si Si O O O O O Si O Si O O Si O Si O O O O O O Si Si Si O Si O Si O O O O O Si Si Si O O O O O O O Hf O O Hf Hf O Hf O Hf O O Hf O O O Hf O O Hf O Hf O O Hf O O O O Hf O O O Hf Hf O O O Hf O Hf O Hf O O O Hf O Hf O Hf O O O Hf O O Hf O O Hf O Hf O O O Hf O O Zr Zr O O Zr O O Zr O O Zr O Hg O O O Hg Zr O O O O", "tags": "0111011010010010000011001111000001011000110100110100011000110100110110001221211212112121121222211112112222122112222121112112211212111221221121221111111111111111111111", "positions_angstrom": [[3.617, 1.126, 7.286], [5.406, 2.255, 13.004], [7.666, 2.085, 14.74], [8.256, 1.144, 10.198], [2.63, 7.328, 5.459], [8.116, 7.897, 11.718], [1.53, 1.362, 10.716], [6.095, 4.151, 5.696], [8.252, 0.64, 14.314], [1.507, 3.139, 6.082], [9.418, 0.23, 5.913], [2.019, 0.078, 11.618], [2.141, 4.634, 5.843], [0.182, 6.115, 5.905], [6.181, 2.839, 10.009], [10.441, 2.784, 5.75], [6.279, 2.517, 5.887], [1.749, 6.162, 6.235], [7.219, 9.412, 6.765], [8.988, 1.961, 7.836], [1.254, 2.638, 11.661], [3.899, 6.35, 12.042], [2.459, 2.173, 5.185], [8.832, 9.543, 6.866], [2.026, 4.456, 17.714], [6.545, 1.49, 12.11], [1.451, 7.878, 9.817], [6.94, 5.254, 14.685], [9.32, 8.074, 6.47], [2.61, 7.685, 8.555], [4.846, 8.746, 6.226], [6.202, 2.205, 7.486], [6.778, 5.261, 6.687], [8.405, 9.512, 14.365], [9.443, 6.507, 6.841], [0.287, 1.025, 9.75], [2.962, 5.979, 15.946], [1.699, 2.822, 7.677], [9.465, 6.393, 8.473], [7.808, 2.2, 5.435], [5.666, 9.139, 10.138], [7.347, 6.545, 12.158], [3.26, 8.761, 6.003], [0.691, 5.478, 10.441], [5.09, 1.649, 5.17], [9.194, 1.832, 6.211], [2.812, 1.73, 9.79], [2.897, 0.297, 13.012], [9.324, 9.931, 8.364], [9.424, 7.538, 10.788], [3.969, 6.852, 8.869], [2.619, 8.9, 7.48], [6.53, 4.688, 8.187], [4.216, 8.816, 10.759], [2.009, 4.638, 16.034], [3.077, 2.262, 8.313], [6.088, 8.315, 7.132], [6.265, 6.781, 6.642], [10.461, 6.76, 9.804], [1.838, 0.767, 14.11], [3.602, 1.123, 5.655], [10.37, 0.243, 17.657], [8.343, 5.433, 6.342], [1.749, 6.509, 7.843], [4.045, 1.4, 12.843], [7.8, 2.681, 16.249], [5.746, 3.326, 8.564], [9.346, 0.908, 9.04], [6.69, 1.381, 10.518], [5.972, 8.356, 8.765], [3.092, 10.142, 5.152], [4.138, 3.494, 8.413], [10.51, 9.269, 19.595], [1.351, 7.689, 21.31], [1.4, 9.441, 23.265], [4.855, 1.111, 18.149], [2.766, 9.439, 21.79], [2.337, 0.667, 17.414], [9.696, 4.038, 17.667], [8.014, 2.432, 21.808], [1.165, 7.572, 19.214], [6.603, 0.687, 21.32], [6.533, 0.56, 19.152], [10.557, 7.732, 17.419], [10.606, 4.183, 22.9], [2.571, 9.641, 19.657], [9.458, 9.436, 23.33], [6.65, 4.451, 19.006], [10.476, 6.008, 19.492], [9.126, 4.182, 21.522], [9.814, 9.334, 15.232], [8.014, 5.933, 21.808], [4.201, 9.437, 23.324], [9.46, 5.936, 23.33], [2.765, 2.438, 21.787], [7.803, 9.357, 19.716], [6.482, 7.56, 19.177], [4.786, 3.991, 18.02], [7.32, 5.154, 17.216], [8.018, 9.434, 21.804], [5.358, 9.309, 19.113], [7.712, 7.859, 17.605], [6.644, 2.432, 23.281], [6.599, 4.182, 21.322], [2.764, 5.939, 21.79], [3.88, 7.689, 21.506], [8.613, 3.26, 14.007], [9.129, 7.684, 21.517], [10.604, 7.685, 22.9], [8.795, 4.647, 15.899], [8.943, 6.624, 15.43], [6.6, 7.678, 21.321], [9.459, 2.432, 23.334], [10.607, 0.686, 22.899], [6.645, 5.931, 23.281], [10.815, 7.407, 15.43], [1.349, 4.188, 21.308], [1.148, 0.59, 19.263], [6.072, 2.138, 14.477], [5.159, 7.054, 14.433], [1.402, 2.438, 23.266], [9.223, 2.012, 17.619], [10.383, 2.255, 19.336], [5.348, 4.186, 22.902], [6.644, 9.435, 23.271], [3.8, 9.621, 17.91], [2.851, 7.765, 17.992], [3.883, 0.687, 21.504], [2.516, 5.903, 19.703], [5.348, 7.685, 22.902], [1.751, 7.39, 13.68], [5.249, 5.946, 19.522], [9.116, 9.167, 18.114], [3.879, 4.191, 21.506], [1.4, 5.936, 23.266], [3.795, 5.921, 18.11], [1.354, 0.692, 21.308], [5.349, 0.685, 22.901], [10.355, 2.002, 15.928], [0.546, 5.139, 15.495], [9.131, 0.685, 21.514], [11.174, 4.249, 19.262], [4.202, 2.438, 23.317], [4.202, 5.939, 23.321], [2.747, 7.888, 11.882], [3.451, 2.545, 17.679], [5.218, 3.8, 12.631], [2.491, 2.396, 19.497], [5.8, 5.686, 13.086], [8.734, 8.823, 12.921], [5.754, 0.253, 9.863], [0.923, 0.318, 15.789], [7.882, 0.366, 17.7], [7.426, 2.495, 19.354], [6.772, 6.984, 15.896], [6.977, 8.834, 11.05], [10.203, 2.875, 12.849], [2.758, 3.224, 15.779], [4.314, 9.442, 16.035], [5.285, 7.126, 17.316], [2.866, 5.261, 10.081], [3.454, 7.991, 15.054], [7.75, 5.963, 19.729], [1.727, 8.884, 15.833], [3.472, 9.293, 13.299], [7.184, 8.793, 15.064]]}, "run_times": ["melt and quench of 2 cells with the learned potential PET-MAD, 64 runs (166 atoms): 2,075 to 6,027 s each on 4 vCPUs (AMD EPYC, Intel Xeon).", "r²SCAN relaxation, 120 runs (166 atoms): 161 to 1,134 s each on 16 vCPUs (AMD EPYC, Intel Xeon).", "HSE06 single point, 3 runs (166 atoms): 475 to 554 s each on 16 vCPUs (AMD EPYC)."]}